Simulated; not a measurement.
{"film": "amorphous In–Ga–Zn oxide (In:Ga:Zn = 2:1:1)", "defect": "an added O₂ molecule", "series": "O₂ molecules in amorphous In–Ga–Zn oxide (In:Ga:Zn = 2:1:1), from site to site", "method": "Plane-wave PAW DFT in our DFT code, at the one k-point (¼, ¼, ¼) and at the film's own fixed lattice. r²SCAN found the structures, with the middle of a smooth cutoff at 330 eV in the searches and then at 540 eV. HSE06, DD-PBE0 and HISS are single points at those structures, at 510 eV. DD-PBE0 has 1/ε∞ = 0.267 of exact exchange, by the film's calculated ε∞, and HISS is a double range-separated hybrid. An even number of electrons was relaxed without spin, and then tested for a lower magnetic state in r²SCAN, but not in the hybrids. \"HSE06, relaxed\" is no single point, but has each structure converged again in HSE06. At each charge DFT relaxed starting structures about the site. Where a first round of those gave a form of the wanted sort, with an even number of electrons, a learned potential proposed more. The lowest form of that sort was taken, which needn't be the lowest in the cell. Where hops were searched, it then settled, step by step, into any lower minimum that it reaches with its charge kept, either over less than 0.2 eV or, if that minimum is no hop away, by a way no higher than its lowest hop. The film wasn't annealed about it. The two added O stay bonded: as a molecule at 0, a superoxide at −1 and a peroxide at −2. Unlike other even forms, the molecule was relaxed with spin, as a triplet, and has to keep at least 1.4 of its spin of 2 on its own atoms. Two separate added O may lie lower, and so may the charge −4, as two oxide ions. The first starts lay within about 3.5 Å of the chosen O, and were followed wherever they relaxed to. No dispersion correction was added, which would lower a molecule's energy in the film. Its turning and rattling are treated as harmonic vibrations, which is crude in a wide void. A hop moves the defect by over 1.5 Å, or changes which anions are bonded to each other. It keeps its charge all the way, and in r²SCAN has a barrier back of at least 0.15 eV. Ways on which the charge leaves for a band weren't aimed at, and don't count. A hop may only cross the void that it's in, and leaving that can take several times as much, so the lowest doesn't show how mobile it is. It starts beside its cell's widest void, so the barriers to leaving that are probably higher than those between narrower places. Only the triplet's moves to other voids were aimed at, and at most sites only to those in which the molecule has at least 1.6 of its spin. That shuts out narrow voids, and any where it shares its spin with the film's O. A way counts if it keeps 1.4 at every minimum, though it may have less at a saddle. Splitting, or bonding to the film's O as a singlet, may be easier. A hop's barrier is r²SCAN's highest saddle over the start, with no zero-point energy or correction for images. Where it has several, those within 0.1 eV of that one were tested too, and some lower ones, as where its prefactor is large. Its rate adds the waiting time over any of them that lengthens the wait by a quarter or more in some method. An untested one may still be the slowest. A rate is along that one way, and counts no time in any minimum but the start. A hop's end may fall further. A single hop may be undone, so these aren't the activation energies of diffusion. Climbing-image nudged elastic bands (NEBs) ran towards the likeliest neighbouring minima. A saddle was sought at each hump, and any that converged was relaxed down both sides, until saddles, or NEBs with no hump, joined the two ends, or a few rounds had run. The lowest hops found are given, with each sort of end in turn. Rates are from harmonic transition-state theory with quantum modes and no thermal expansion, times Skodje and Truhlar's tunnelling factor for a parabolic barrier. A prefactor is one saddle's rate divided by exp(−barrier/kT), so it includes the zero-point energy, which the barrier leaves out. Every method's rate has r²SCAN's prefactor, in which any other mode within 15 cm⁻¹ of zero counts as 15. The modes are the whole cell's, at the lower cutoff. Structures and charges are r²SCAN's. A way that was still unjoined after a few rounds of NEBs was dropped, unless those put it under every joined hop, in which case more were run. In, Ga and Zn count as bonded to O, F or N within 2.65, 2.35 and 2.5 Å, and to Cl within 0.35 more. Two anions are bonded within 2.1 Å, or 2.3 with Cl. A metal's count of O leaves out an added O₂. Its bond to O is broken or made if it passes that length by 0.15 Å on both sides.", "film's_making": "The film is modelled by 8 cubic, periodic and stoichiometric cells of 171 atoms, with no surface and no hydrogen of their own. A learned potential cooled each from a melt, at 10 K/ps from 1,900 to 700 K, at no pressure. r²SCAN relaxed the cells to zero pressure, though a cube keeps a shear stress of about 1 GPa, and aged them: it put a vacancy (neutral, and +2) or a proton at each O, or a hydride beside each metal atom, relaxed, undid that and relaxed again, and kept any form that was over 0.04 eV lower with no O–O or metal–metal bond. A wider search can still find lower ones. A sputtered or ALD film isn't made so, and its structure may differ.", "known_errors": "At 14 sites of seven such defects in two compositions, r²SCAN's search was repeated with about twice the starts and paths. Two, of F and Cl in an O's place, found lower starts and hadn't ended. Of the others' 14 lowest barriers, eight stayed within 0.05 eV, and six fell, by 3 to 23%, so a lower hop is often missed. Converged again in cells four times as large, in r²SCAN at the lower cutoff, 13 barriers moved by 0.06 eV (root mean square; 4% of their mean), and one of them by about 20%. Another, which moves 26 atoms, didn't converge there. At the same structures, 94 r²SCAN barriers, none of them O₂'s, differed in VASP by 0.05 eV (root mean square; 4% of their mean), and the oxide ion's by 9%. Against the RPA at the same structures, 131 barriers of F, Cl, N₂ and the oxide ion differed by 8% in r²SCAN, 4% in HSE06, 5% in DD-PBE0 and 14% in HISS (root mean squares, over their mean of 1.3 eV). These defects' prefactors weren't tested, and nor was the harmonic approximation.", "lab_check": "We know of no measured barrier or rate that is surely this defect's, so these values are unchecked.", "cell": {"atoms": "In36 Ga18 Zn18 O99", "side_Å": 13.07, "film's_density_g/cm³": 6.1}, "site": "cell 1, site 86, an O that was chosen beside its cell's widest void", "charges": [{"charge": "0", "start": {"it_is": "a triplet O₂ molecule", "bonds": ["O–O at 1.219 Å"], "its_anions": [{"atom": "O", "its_metals_(and_how_many_O_each_has)": "none", "Bader_charge_e": -0.09, "spin": 0.89}, {"atom": "O", "its_metals_(and_how_many_O_each_has)": "Zn at 2.49 Å (3 O)", "Bader_charge_e": -0.08, "spin": 0.89}]}, "other_charges'_lowest_forms,_with_electrons_at_the_conduction_edge": {"−1": {"away_Å": 0.2, "over_this_start,_with_that_move_but_no_barrier_eV": {"r²SCAN": -0.19, "HSE06": -0.41, "DD-PBE0": -0.78, "HISS": -0.84, "HSE06, relaxed": -0.44}}, "−2": {"away_Å": 7.1, "over_this_start,_with_that_move_but_no_barrier_eV": {"r²SCAN": -0.73, "HSE06": -0.75, "DD-PBE0": -1.46, "HISS": -1.36, "HSE06, relaxed": -0.84}}}, "search": "12 relaxations at neighbouring places, 8 NEBs and 7 saddles, some of which may be the same", "hops": [{"hop": "O₂ moves to another place", "its_move_Å": 5.46, "saddles_on_the_way": 1, "film's_change": {"furthest_move": "O by 5.69 Å", "move_over_0.5_Å": "4 O and 1 Zn", "bonds_broken": "1 Zn–O", "bonds_made": "1 Zn–O"}, "saddle": {"its_unstable_mode_moves_most": "O", "bonds": ["O–O at 1.237 Å"], "its_anions": [{"atom": "O", "its_metals_(and_how_many_O_each_has)": "Zn at 2.28 Å (3 O)", "Bader_charge_e": -0.16, "spin": 0.77}, {"atom": "O", "its_metals_(and_how_many_O_each_has)": "Zn at 2.45 Å (3 O)", "Bader_charge_e": -0.07, "spin": 0.93}], "moving_O's_metals": "Zn at 2.28 Å (3 O)", "atoms_within_3.5_Å_of_the_moving_O_xyz": "O 0.00 0.00 0.00; O 0.70 -0.58 -0.84; Zn 0.64 -1.77 1.29; O -2.44 0.68 -0.40; O 2.28 -0.96 1.04; In -1.46 0.55 -2.23; O -0.27 2.82 0.73; O 2.09 2.00 -0.63; O 0.60 0.55 -2.88; In 2.75 1.05 1.11; O -1.04 -1.78 -2.40; O 0.38 -3.17 0.02; O -1.08 2.62 -1.70; Ga 0.62 3.18 -0.95; O -0.33 -1.95 2.84", "imaginary_wavenumber_cm⁻¹": 105}, "end": {"it_is": "a triplet O₂ molecule", "bonds": ["O–O at 1.220 Å"], "its_anions": [{"atom": "O", "its_metals_(and_how_many_O_each_has)": "In at 2.61 Å (6 O)", "Bader_charge_e": -0.05, "spin": 0.91}, {"atom": "O", "its_metals_(and_how_many_O_each_has)": "Zn at 2.39 Å (4 O), In at 2.52 Å (5 O)", "Bader_charge_e": -0.17, "spin": 0.78}]}, "end_over_the_start_eV": {"r²SCAN": 0.62, "HSE06": 0.72, "DD-PBE0": 0.71, "HISS": 0.72, "HSE06, relaxed": 0.71}, "barrier_eV": {"r²SCAN": 1.2, "HSE06": 1.28, "DD-PBE0": 1.29, "HISS": 1.34, "HSE06, relaxed": 1.28}, "barrier's_range_across_methods": {"eV": 0.14, "percent_of_their_mean": 11}, "zero-point_change_eV": -0.01, "rates": {"100 °C": {"prefactor_THz": 12.0, "log10_of_the_rate_per_second": {"r²SCAN": -3.1, "HSE06": -4.3, "DD-PBE0": -4.3, "HISS": -5.0, "HSE06, relaxed": -4.2}, "range_in_decades": 1.9}, "250 °C": {"prefactor_THz": 12.0, "log10_of_the_rate_per_second": {"r²SCAN": 1.5, "HSE06": 0.7, "DD-PBE0": 0.7, "HISS": 0.2, "HSE06, relaxed": 0.7}, "range_in_decades": 1.4}, "400 °C": {"prefactor_THz": 12.0, "log10_of_the_rate_per_second": {"r²SCAN": 4.1, "HSE06": 3.5, "DD-PBE0": 3.4, "HISS": 3.0, "HSE06, relaxed": 3.5}, "range_in_decades": 1.1}}}], "barriers_of_the_other_hops_that_were_found,_in_r²SCAN_at_the_lower_cutoff_eV": [3.36], "notes": ["In r²SCAN, HSE06, DD-PBE0, HISS and relaxed HSE06, another charge's lowest form lies under the top of every hop that was found, so it may sooner change its charge in a film that has free electrons. Doing so in place may take more."]}], "note_on_the_runs": "A run of rough relaxations has up to four, with the time of all and the steps of the longest.", "run_times": ["rough r²SCAN relaxations of a search, in our DFT code, 3 runs (173 atoms): 1,631 to 2,439 s each on 8 vCPUs (Intel Xeon).", "rough r²SCAN bands, with their saddles and descents, in our DFT code, 8 runs (173 atoms): 256 to 13,500 s each on 8 vCPUs (AMD EPYC, AMD EPYC 9755, Intel Xeon).", "r²SCAN saddle search and single point, in our DFT code (173 atoms): 438 s on 16 vCPUs (AMD EPYC).", "single points in HSE06, DD-PBE0, HISS, with the search for lower states, in our DFT code, 2 runs (173 atoms): 301 to 318 s each on one H100.", "HSE06 saddle search and single point, in our DFT code (173 atoms): 129 s on one H100.", "r²SCAN relaxation and single point, in our DFT code (173 atoms): 465 s on 16 vCPUs (AMD EPYC).", "HSE06 relaxation and single point, in our DFT code (173 atoms): 118 s on one H100.", "the whole cell's rough r²SCAN force constants, by finite differences, in our DFT code, 2 runs (173 atoms): 350 to 365 s each on one H100."]}